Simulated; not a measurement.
{"material": "A free film of β (C2/m) Ga2O3 with (001) faces, 6 layers of cations thick, in a 2×1 cell, at its crystal's own lattice, with 1 × (O replaced by 2 Cl) on each face of the cell", "series": ["A free film of β (C2/m) Ga2O3 with (001) faces, 6 layers of cations thick, in a 2×1 cell, at its crystal's own lattice, with both faces ended alike. What changes is the ending."], "method": "Plane-wave PAW DFT in VASP 6.6.1, with static nuclei and a 600 eV cutoff, on a neutral periodic film of Ga24O34Cl4 with 14 Å of vacuum and a dipole correction. It was cut from the crystal's r²SCAN+rVV10 structure (indexed on a cell of 12.246, 3.042 and 5.813 Å at 90.0°, 103.8° and 90.0°), with a face of 6.084 × 6.309 Å at 76.0°. Energies are on a 3×3 k-mesh. Levels are on a 3×4 one with Γ, which can miss a band's edge, and so are HSE06's energies, as differences from r²SCAN+rVV10's. One-shot HSE06 is HSE06's energy and levels on r²SCAN+rVV10's orbitals, without self-consistency. There is no vibrational energy, substrate or electrode. The learned potential PET-MAD, with an electrostatic term of ours, relaxed 572 arrangements of a face on 2 cuts of the crystal, with the inside held, and then 56 whole films. It also relaxed 3 starts made from the forms that like films take at another thickness or strain, in a smaller cell or in a like compound. This film comes from such a start. With steps from PET-MAD, r²SCAN+rVV10 relaxed 5 structures, and this is the lowest that keeps the phase. The others ended +0.21, +0.42, +0.48 and +0.54 eV from it. No larger cell was searched, and no other phase unless this film or a like one fell into it. Its cations were cut only as they can be in the face's smallest cell. Every atom was free, with no symmetry. The other functionals' values are single points on that structure and on its crystal's. By our own marks, a film keeps its phase if at most a twentieth of its middle layers' bonds break, as few are new, and as vectors they lie within 0.35 Å of the crystal's on average. A bond that moves by over 1.2 Å counts as broken.", "known_errors": ["We have no measured energy for this sort of ending.", "The crystals' ionisation energies in HSE06, one-shot or self-consistent, against 9 from photoemission on oxides and GaN: 7% off on average (our mark is 10%), and 3 are too large in size; the changes between them are 71% off (mark 50%), and 24 of 27 go the right way. This missed our marks.", "A search with twice the effort, from another seed, found a lower form, by over 0.02 J/m², in 3 of 34 films with an ending or moved ions that keep their phase. The largest gain was 0.09 J/m², or 8% of their mean surface energy.", "The records give the forms so found, but a film with no such start may have missed as much.", "In PBEsol, Quantum ESPRESSO's energies for each area differ from VASP's by 1.1% on average, in 82 of our bare films.", "On average over the 11 of our bare Ga2O3 films that had both, one-shot HSE06 differs from self-consistent HSE06 by 0.3% in the energy for each area, +0.09 eV (+1.2%) in the ionisation energy and +0.02 eV (+0.5%) in the gap."], "thickness_at_the_crystal's_density_nm": 1.69, "r²SCAN+rVV10_phase": "Of the 52 bonds that its middle has as cut, it has broken 0, and it has made 0 new. As vectors they lie 0.03 Å from the crystal's. The coordination there is 4.9. So it keeps its phase.", "energies": {"about": "The film's energy over that of its crystal and the gases, for the area of its two faces, so it's their mean. The cell takes up 4 HCl and gives off 2 H2O, as free molecules at 0 K.", "surface_energy_J_per_m2": {"r²SCAN+rVV10": 0.787, "r²SCAN": 0.617, "PBEsol": 0.506, "LDA": 0.669, "one-shot HSE06": 0.48, "spread_as_percent_of_the_main_value": 39}, "the_compound's_usual_phase": "β (C2/m)", "the_film's_energy_over_that_phase's_crystal_and_the_gases_meV_per_cation": {"r²SCAN+rVV10": 152.5, "r²SCAN": 119.5, "PBEsol": 98.0, "LDA": 129.6, "one-shot HSE06": 93.0}, "coverage": "2.68 × (O replaced by 2 Cl) per nm²", "energy_of_the_change_from_the_bare_film_eV": {"for": "each (O replaced by 2 Cl)", "r²SCAN+rVV10": -1.875, "r²SCAN": -1.727, "PBEsol": -1.687, "LDA": -1.81, "one-shot HSE06": -1.601, "methods_agree_on_the_sign": "yes"}}, "r²SCAN+rVV10_stress": {"about": "The film's stress beyond its crystal's, as the mean of its two faces. It's positive where a face would shrink, and x is along the cell's first axis.", "surface_stress_N_per_m": {"xx": 0.35, "yy": 1.18, "xy": 1.47}}, "levels_eV": {"the_top's_vacuum_over_the_bottom's": {"r²SCAN+rVV10": -0.01, "r²SCAN": -0.01, "PBEsol": -0.01, "LDA": -0.01}, "about_the_edges": "Against the vacuum beside each face. The film's own edges are its last filled and first empty levels, wherever in the film they lie. The crystal's edges are those of the bulk, placed by the mean potential at the middle layers' cations, so they leave out surface states and confinement.", "the_film's_own_edges": {"r²SCAN+rVV10": {"top": {"ionisation_energy": 8.33, "electron_affinity": 5.33}, "bottom": {"ionisation_energy": 8.34, "electron_affinity": 5.34}, "gap": 2.99}, "one-shot HSE06": {"top": {"ionisation_energy": 9.1, "electron_affinity": 5.02}, "bottom": {"ionisation_energy": 9.11, "electron_affinity": 5.03}, "gap": 4.07}}, "the_crystal's_edges": {"r²SCAN+rVV10": {"top": {"ionisation_energy": 8.45, "electron_affinity": 5.51}, "bottom": {"ionisation_energy": 8.46, "electron_affinity": 5.52}, "gap": 2.94}, "one-shot HSE06": {"top": {"ionisation_energy": 9.3, "electron_affinity": 5.18}, "bottom": {"ionisation_energy": 9.31, "electron_affinity": 5.19}, "gap": 4.12}}, "change_in_the_crystal's_ionisation_energy_from_the_bare_film_as_the_faces'_mean": {"r²SCAN+rVV10": -0.01, "one-shot HSE06": -0.02, "methods_agree_on_the_sign": "too close to tell"}, "a_triplet's_energy_over_this_state_in_r²SCAN+rVV10": "about 4.0. "}, "r²SCAN+rVV10_structure": {"about": "Coordinations are Hoppe's effective ones, with their weighted bond lengths. An anion's charge is Bader's, with its hydrogens'. A face's anions are those down to 1.2 Å under its outer layer of cations.", "space_group_within_0.05_A": "P-1", "its_cut_leaves_two_like_faces": true, "the_crystal": {"coordination": 4.9, "bond_A": 1.931, "bader_charge_e": 1.95, "anions": ["8 O on 3 cations at 1.89 Å, -1.30 e", "4 O on 4 cations at 2.01 Å, -1.31 e"]}, "layers_of_cations_from_the_top": {"coordination": [4.5, 4.9, 4.9, 4.9, 4.9, 4.5], "bond_A": [1.974, 1.929, 1.93, 1.93, 1.929, 1.974], "bader_charge_e": [1.88, 1.95, 1.95, 1.95, 1.95, 1.88]}, "spacings_between_them_A": [2.922, 2.942, 2.712, 2.942, 2.922], "their_changes_from_the_crystal's_percent": [7.6, 0.4, -0.1, 0.4, 7.6], "each_face's_anions_and_any_foreign_ones_inside": {"top": ["1 Cl on 1 cation at 2.10 Å, -0.54 e", "1 Cl on 2 cations at 2.50 Å, -0.59 e", "3 O on 3 cations at 1.91 Å, -1.27 e"], "bottom": ["1 Cl on 1 cation at 2.10 Å, -0.54 e", "1 Cl on 2 cations at 2.50 Å, -0.59 e", "3 O on 3 cations at 1.91 Å, -1.27 e"]}, "cell_A": [[6.084, 0.0, 0.0], [1.521, 6.123, 0.0], [0.0, 0.0, 34.7]], "fractional_positions": {"Cl": "0.1238 0.4447 0.7978; 0.5603 0.0773 0.7482; 0.8177 0.4092 0.2517; 0.2553 0.0422 0.2022", "Ga": "0.1058 0.5633 0.7409; 0.6472 0.3471 0.7118; 0.7986 0.8311 0.6909; 0.2715 0.8386 0.6886; 0.4653 0.1181 0.6339; 0.9771 0.1153 0.6328; 0.6053 0.5888 0.6151; 0.1052 0.5792 0.6137; 0.7170 0.1270 0.5488; 0.2181 0.1287 0.5476; 0.3502 0.6033 0.5300; 0.8489 0.6020 0.5300; 0.5296 0.8846 0.4701; 0.0283 0.8833 0.4700; 0.1602 0.3580 0.4525; 0.6613 0.3597 0.4513; 0.2730 0.9079 0.3864; 0.7729 0.8979 0.3850; 0.4012 0.3716 0.3672; 0.9130 0.3685 0.3661; 0.1067 0.6486 0.3114; 0.5793 0.6566 0.3092; 0.7310 0.1403 0.2881; 0.2725 0.9239 0.2591", "O": "0.0330 0.8592 0.7255; 0.8425 0.5331 0.7140; 0.3725 0.5496 0.7115; 0.7200 0.1428 0.6718; 0.2203 0.1275 0.6707; 0.5575 0.7942 0.6563; 0.0415 0.7956 0.6508; 0.3954 0.4304 0.6250; 0.8929 0.4252 0.6239; 0.7332 0.0524 0.6000; 0.2405 0.0483 0.5982; 0.5846 0.6639 0.5639; 0.0847 0.6617 0.5631; 0.9260 0.2909 0.5400; 0.4274 0.2926 0.5398; 0.7716 0.9115 0.5103; 0.2729 0.9110 0.5100; 0.1055 0.5755 0.4901; 0.6068 0.5751 0.4898; 0.9510 0.1940 0.4603; 0.4524 0.1957 0.4600; 0.2937 0.8250 0.4369; 0.7939 0.8227 0.4362; 0.1377 0.4382 0.4018; 0.6451 0.4344 0.4001; 0.4854 0.0616 0.3761; 0.9828 0.0564 0.3751; 0.3366 0.6914 0.3492; 0.8208 0.6928 0.3437; 0.1580 0.3595 0.3294; 0.6582 0.3444 0.3282; 0.0058 0.9376 0.2885; 0.5357 0.9542 0.2861; 0.3454 0.6280 0.2745"}}, "notes_on_the_results": {"doubts": ["The bare film that its change counts from lies on another cut of the crystal, so that change includes rearranging the film from one cut to the other."]}, "run_times": ["a crystal's r²SCAN+rVV10 relaxation in VASP, with steps from PET-MAD (10 atoms): 616 s on 16 vCPUs (AMD EPYC).", "a search of the faces with the learned potential PET-MAD, 7 runs (30 to 62 atoms): 89 to 290 s each on 16 vCPUs (AMD EPYC).", "a film's r²SCAN+rVV10 relaxation in VASP, with steps from PET-MAD, 4 runs (30 atoms): 316 to 774 s each on 16 vCPUs (AMD EPYC, Intel Xeon).", "a film's r²SCAN+rVV10 relaxation in VASP, with steps from PET-MAD, 5 runs (62 atoms): 728 to 1,491 s each on 32 vCPUs (AMD EPYC, Intel Xeon).", "relaxations with the learned potential PET-MAD, 6 runs (30 to 62 atoms): 16 to 31 s each on 8 vCPUs (AMD EPYC, Intel Xeon).", "a film's single points in VASP, in r²SCAN+rVV10, r²SCAN, PBEsol and the LDA, with Bader's charges by critic2 (62 atoms): 1,210 s on 32 vCPUs (AMD EPYC).", "a film's r²SCAN+rVV10 single point in VASP, as a triplet (62 atoms): 2,101 s on 32 vCPUs (Intel Xeon).", "a film's one-shot HSE06 single point in VASP, after one in r²SCAN+rVV10 (62 atoms): 2,629 s on 32 vCPUs (AMD EPYC).", "a crystal's single points in VASP, in r²SCAN+rVV10, r²SCAN, PBEsol and the LDA, with Bader's charges by critic2, 2 runs (10 to 20 atoms): 281 to 655 s each on 16 vCPUs (AMD EPYC, Intel Xeon).", "a crystal's one-shot HSE06 single point in VASP, after one in r²SCAN+rVV10, 3 runs (10 to 20 atoms): 401 to 800 s each on 16 vCPUs (AMD EPYC).", "a film's single points in VASP, in r²SCAN+rVV10, r²SCAN, PBEsol and the LDA, with Bader's charges by critic2 (30 atoms): 1,220 s on 16 vCPUs (Intel Xeon).", "a film's one-shot HSE06 single point in VASP, after one in r²SCAN+rVV10 (30 atoms): 635 s on 16 vCPUs (AMD EPYC).", "a crystal's single points in VASP, in r²SCAN+rVV10, r²SCAN, PBEsol and the LDA, with Bader's charges by critic2 (10 atoms): 252 s on 8 vCPUs (AMD EPYC).", "a molecule's r²SCAN+rVV10 relaxation in VASP, and its single points in the other functionals, 2 runs (2 to 3 atoms): 239 to 457 s each on 16 vCPUs (AMD EPYC)."]}